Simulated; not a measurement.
{"formula": "Rb4TlLa3S8", "space_group": "R-3m", "property": "refractive index and optical absorption", "method": {"name": "r²SCAN+rVV10 by independent particles, moved to HSE06's gap, without excitons, local fields, phonons or spin–orbit coupling", "program": "dft", "known_error": "In our tests on 54 crystals with direct gaps over 1.2 eV, it missed the refractive index measured below the gap by 3% on average, while Abbe numbers were about a quarter too high, and absorption near the edge was often only half the measured."}, "notes": ["If p, d or f levels of Tl form a band edge, spin–orbit coupling mixes them, which can brighten a weak or forbidden transition, though not one that parity forbids, and can shrink the spread between polarisations. r²SCAN+rVV10 misplaces the f levels of La, so the transitions from or to them are unreliable.", "The onsets share the error of HSE06's gap. In our tests on 150 semiconductors to which it gave 1 to 4 eV, HSE06 missed the measured gap by 0.3 eV on average, and was up to about 1 eV too narrow in ionic ones.", "The remaining notes are on the crystal's structure and ground state.", "Without spin–orbit coupling, a narrow gap in r²SCAN+rVV10 of a compound of Sb, Te, Hg or Tl can be too wide as well as too narrow."], "structure": {"cell": {"a": 8.45, "c": 22.925}, "sites": [["Rb", "3a", 0, 0, 0], ["Rb", "9e", 0.5, 0, 0], ["Tl", "3b", 0, 0, 0.5], ["La", "9d", 0.5, 0, 0.5], ["S", "6c", 0, 0, 0.2339], ["S", "18h", 0.1622, 0.8378, 0.5671]], "relaxed_in": "r²SCAN+rVV10", "starting_structure": "a calculated one from the Alexandria database"}, "values": {"refractive_index_at_long_wavelengths": 2.32, "electronic_permittivity": 5.37, "refractive_index_at_589_nm": 2.44, "refractive_index_at_589_nm_by_polarisation": {"across c": 2.5, "along c": 2.33}, "birefringence_at_long_wavelengths": 0.186, "birefringence_at_589_nm": 0.166, "abbe_number": null, "onset_of_direct_absorption_at_1_per_μm_eV": 1.34, "onset_above_band_gap_eV": 0.18, "onset_of_direct_absorption_at_10_per_μm_eV": 2.43, "direct_absorption_at_589_nm_per_μm": 6.3, "efficiency_of_an_ideal_solar_cell_0.5_μm_thick_by_direct_absorption_percent": 26.9}, "ground_state": {"method": "r²SCAN+rVV10", "program": "dft", "energy_above_hull_meV_per_atom": 54, "magnetic_order": "none"}, "notes_on_the_results": {"notes": ["Every transition is moved up by 0.51 eV, which makes the least direct gap 1.24 eV, as in HSE06. The band gap in HSE06 is 1.16 eV, and without phonons nothing is absorbed between the two. The calculated cell is nearly 4 copies of a smaller one, whose bands it folds together, so the least direct gap here may be an indirect gap of that smaller cell.", "The transition across r²SCAN+rVV10's least direct gap, at Γ in this cell's folded zone, is weak: its Kane energy 2|p|²/m is 0.53 eV, as a mean over polarisations (0.80 across c and 0.00 along c). That is summed over the 2 transitions within about 0.03 eV of the lowest. The first transition at that point whose mean Kane energy is 1 eV or more lies 1.63 eV higher.", "Some polarisation reaches 1 per μm at 1.29 eV, and at 1.52 eV all of them do, a spread of 0.23 eV. By axis, it is first reached at 1.29 eV across c and 1.52 eV along c.", "Up to 8 eV, the mean ε₂, smoothed by 0.1 eV, has 5 peaks, of which the lowest in energy and the most prominent are 2.0 at 2.5 eV, 4.9 at 4.3 eV, 5.0 at 5.2 eV and 7.6 at 7.3 eV.", "Light of 589 nm lies above the direct gap, so the index there is the real part of a complex one, which we haven't tested and which can change fast with the wavelength. The mean index doesn't rise from 656 nm to 486, where it is 2.47 and 2.36, so it has no Abbe number.", "Sunlight (AM1.5G) offers 41.9 mA/cm² above the band gap of 1.16 eV, of which a film 500 nm thick on a mirror, with no reflection at its front, absorbs 33.9 by direct transitions. With only the radiative loss of a perfect absorber with that gap, a film's efficiency would be 26.9%."]}, "run_times": {"this_property": ["HSE06 single point with band energies (16 atoms, 50 k-points, bands at 2 k-points): 48 s on 16 vCPUs (Intel Xeon).", "r²SCAN+rVV10 single point with independent-particle optics (16 atoms, 108 k-points, 184 bands, k·p interpolation between the k-points): 33 s on 16 vCPUs (Intel Xeon).", "r²SCAN+rVV10 single point with independent-particle optics (16 atoms, 108 k-points, 1 k-point for the optics, 62 empty bands): 31 s on 16 vCPUs (AMD EPYC).", "Together these used 30 vCPU-minutes."]}}